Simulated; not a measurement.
{"title": "Electromigration barriers: the Al vacancy on Al3Zr(001)", "crystal": {"formula": "Al3Zr", "structure": "D023", "space group": "I4/mmm (139)", "r²SCAN conventional cell's edges in Å, and its angles": [4.002, 4.002, 17.224, 90.0, 90.0, 90.0]}, "face": "An ideal cut, bare and relaxed, with no search for a reconstruction or segregation. It has Al outermost. Of this plane's 4 ideal cuts it's the lowest in r²SCAN, at the exact composition. Those cuts are all between whole layers. A face with only part of its top layer wasn't among them, and can be lower.", "method": "Plane-wave PAW DFT, in a periodic slab of 80 atoms, 8.5 Å thick, with its lowest layers held, about 15 Å of vacuum and a dipole correction, at the perfect crystal's lattice at 0 K, with no spin–orbit coupling or zero-point energy. The learned potential PET-MAD proposed the starting structures, and gives none of the values. Structures and vibrations are r²SCAN's, without spin, with 0.25 eV of Gaussian smearing and k-points about 0.20 Å⁻¹ apart. Energies are single points on an interpolated mesh that is twice as fine, extrapolated from 0.15 eV of smearing to none, each with a search for lower electronic and magnetic states at 0.28 Å⁻¹. PBEsol and RPBE take those structures, scaled to their own volumes of the crystal. The smooth cutoff's middle is 360 eV in r²SCAN and 360 eV in the others.", "lab_check": "This method missed its lab check. The main method differed from 11 measured barriers of a metal's own adatom, on faces of Al, Cu, Ir, Rh and W, by 22% on average (9 too high), and gave no value for 1 more. Our limit for passing is 20%. Vacancies, formation energies and compounds' faces are unchecked.", "our_tests": "In r²SCAN, on pure metals, larger slabs moved 47 defects' easiest barriers on average by 5% of their mean size (0.29 eV at most, and 8 by over 10%), their formation energies by 10% (0.22 eV, and 22), and 39 activation energies by 4% (0.28 eV, and 7). Denser k-points moved barriers and activation energies by under 1% on average, and δD's prefactor by up to twofold. Compounds' faces weren't tested so. A search can miss a lower form or route. ", "about": "As this defect travels it carries 1 Al atom the other way. A migration barrier is the highest saddle of the lowest route found on which the defect advances without end, over the lowest form that has the same atoms, which needn't lie on that route. How much it carries depends on its number too, so the activation energy adds its formation energy, with atoms taken from or given to the bulk. That is an effective energy at 300 °C, with the chemical potentials that the bulk's single defects set at the exact composition. δD is its number per area in equilibrium, with its vibrations' entropy, times its diffusion coefficient and an atom's volume, on a terrace with no steps or thermal expansion. Neither δD nor the activation energy is given where it forms for under 0.15 eV in this slab, since a face with so cheap a defect wouldn't stay as it was cut. Rates are from classical harmonic transition-state theory, with the forms in equilibrium with each other, and are poor for barriers under about 0.15 eV. All methods use r²SCAN's vibrations of all the free atoms, in which any mode under 1.0 THz counts as that, but for a saddle's unstable one. Diffusion is that of a walk on the listed hops. A hop with no prefactor of its own takes that of r²SCAN's limiting one, and a form with no vibrations of its own takes the entropy of r²SCAN's lowest. The walk's count of parallel paths can be threefold off. The temperatures stand for a working chip, an accelerated test and the hottest step in making its wiring, at zero pressure. The current's force isn't calculated here. Lengths are in Å, volumes in Å³, charges in e and moments in μB. Bader charges are rough, and are left out where the program found their basins unstable.", "search": {"about": "The potential tried hops of near atoms of either element into an empty site, and of two in a chain where one alone fell back. The defect had to stay within about 5 Å across, with at most three further misplaced atoms or empty sites, and no deeper than 1.6 Å. That width left out its displaced neighbours. It sought no saddle over 7 eV. r²SCAN screened the likely hops by single points, and refined the lowest routes by climbing-image elastic bands.", "on the potential": {"forms": 1, "elastic bands": 6}, "in r²SCAN": {"single points": 3, "relaxations": 1, "elastic bands": 1}}, "supercell": [[8.0032, -8.0032, 0.0], [8.0032, 8.0032, 0.0], [0.0, 0.0, 24.0]], "top layers of the clean face, in r²SCAN": {"Al": {"mean Bader charge": -0.11}}, "forms, with energies over each method's lowest": [{"form": 1, "energy, eV": {"r²SCAN": 0.0, "PBEsol": 0.0, "RPBE": 0.0}, "in r²SCAN": {"parts": [{"part": "Al vacancy", "site's depth under the top": 0.0, "neighbours": {"Al": "2 at 2.82, 4 at 2.88", "Zr": "2 at 2.94"}, "neighbours in the perfect cell": {"Al": "4 at 2.83, 2 at 2.89", "Zr": "2 at 2.95"}, "neighbours' mean Bader charges": {"Al": -0.17, "Zr": 0.82}}], "structure": {"elements, in order": "Al24Zr8Al39Zr8", "positions": [[2.0008, 0.0, 6.5], [8.0032, -6.0024, 6.5], [2.0008, 2.0008, 8.6445], [6.0024, -4.0016, 6.5], [4.0016, -2.0008, 6.5], [6.0024, -2.0008, 8.6445], [6.0024, 0.0, 6.5], [4.0016, 2.0008, 6.5], [6.0024, 2.0008, 8.6445], [6.0024, 4.0016, 6.5], [12.0048, -2.0008, 6.5], [6.0024, 6.0024, 8.6445], [10.004, -4.0016, 6.5], [8.0032, -2.0008, 6.5], [10.004, -2.0008, 8.6445], [10.004, 0.0, 6.5], [8.0032, 2.0008, 6.5], [10.004, 2.0008, 8.6445], [10.004, 4.0016, 6.5], [8.0032, 6.0024, 6.5], [2.0008, -2.0008, 8.6445], [14.0056, 0.0, 6.5], [12.0048, 2.0008, 6.5], [6.0024, -6.0024, 8.6445], [0.0, 0.0, 8.7611], [4.0016, -4.0016, 8.7611], [4.0016, 0.0, 8.7611], [4.0016, 4.0016, 8.7611], [8.0032, -4.0016, 8.7611], [8.0032, 0.0, 8.7611], [8.0032, 4.0016, 8.7611], [12.0048, 0.0, 8.7611], [8.0033, -6.0024, 10.8212], [1.9983, 0.008, 10.7972], [1.9867, 2.0011, 13.0006], [2.0523, -0.0185, 14.9763], [4.0016, -2.0006, 10.7829], [6.0051, -4.0093, 10.7969], [5.9901, -2.0114, 12.902], [4.002, -2.0012, 14.9562], [5.952, -3.9838, 14.9753], [3.9957, 2.0009, 10.787], [6.0083, 0.0004, 10.7888], [6.0062, 2.001, 12.9334], [3.9421, 2.0015, 15.0544], [5.996, -0.0105, 14.9869], [12.0049, -2.0007, 10.7829], [6.0083, 4.0016, 10.7887], [5.9901, 6.0135, 12.902], [12.0047, -2.0006, 14.9565], [5.9959, 4.0129, 14.9865], [8.0031, -2.0063, 10.7946], [10.0015, -4.0094, 10.797], [10.0162, -2.0113, 12.9014], [8.0022, -2.08, 14.9783], [10.0552, -3.9817, 14.9753], [8.0031, 2.0009, 10.7944], [9.9981, 0.0004, 10.7888], [10.0, 2.0011, 12.9328], [8.0038, 2.0013, 15.0038], [10.0103, -0.0114, 14.9865], [8.0033, 6.0083, 10.7946], [9.9981, 4.0015, 10.7886], [2.0131, -1.9899, 12.9018], [8.0031, 6.0814, 14.9784], [10.0104, 4.0135, 14.9859], [12.0108, 2.0008, 10.7868], [14.0082, 0.008, 10.797], [6.0168, -6.0022, 12.9999], [12.0624, 2.0014, 15.0533], [13.9552, -0.0178, 14.9756], [0.0003, -0.0006, 12.8415], [3.9876, -4.0113, 12.8094], [4.0155, 0.0098, 12.8101], [4.0156, 3.9922, 12.8097], [8.0034, -4.0004, 12.8409], [8.0031, -0.0143, 12.8556], [8.0031, 4.0163, 12.8554], [11.9909, 0.0101, 12.81]]}}}], "hops, with energies likewise": [{"hop": 1, "from form": 1, "to form": 1, "moves": ["Al goes 2.93 Å, from Al's site to Al's site"], "saddle, eV": {"r²SCAN": 0.4, "PBEsol": 0.41, "RPBE": 0.37}, "r²SCAN Vineyard prefactor from form 1, THz": 4.3}], "directions": {"in any direction": {"the hops in one period of r²SCAN's route, each in some orientation and sense": [1, 1], "limiting hop": {"r²SCAN": 1, "PBEsol": 1, "RPBE": 1}, "migration barrier, eV": {"r²SCAN": 0.4, "PBEsol": 0.41, "RPBE": 0.37, "spread": "0.04 eV, or 10% of their mean size"}, "activation energy, with its formation, eV": {"r²SCAN": 0.72, "PBEsol": 0.85, "RPBE": 0.69, "spread": "0.15 eV, or 20% of their mean size"}, "rates": {"r²SCAN unstable mode, i THz": 0.2, "r²SCAN Vineyard prefactor from form 1, in the fixed cell, THz": 4.3, "log10 of the passages over one such saddle each way, per second, over the number of defects in the lowest form": {"100 °C": {"r²SCAN": 7.3, "PBEsol": 7.1, "RPBE": 7.6, "spread": 0.5}, "300 °C": {"r²SCAN": 9.1, "PBEsol": 9.0, "RPBE": 9.4, "spread": 0.4}, "400 °C": {"r²SCAN": 9.7, "PBEsol": 9.6, "RPBE": 9.9, "spread": 0.3}}}, "log10 of the defect's own diffusion coefficient at 300 °C, in cm²/s": {"r²SCAN": -6.0, "PBEsol": -6.1, "RPBE": -5.7}, "log10 of δD, in cm³/s": {"100 °C": {"r²SCAN": -20.1, "PBEsol": -21.8, "RPBE": -19.8, "spread": 2.0}, "300 °C": {"r²SCAN": -16.7, "PBEsol": -17.8, "RPBE": -16.5, "spread": 1.3}, "400 °C": {"r²SCAN": -15.8, "PBEsol": -16.7, "RPBE": -15.6, "spread": 1.1}}, "limiting saddle, in r²SCAN": {"moving atoms": [{"element": "Al", "off the straight line": 0.56, "neighbours": {"Al": "1 at 2.58, 1 at 2.72, 1 at 2.74", "Zr": "1 at 2.94"}, "Bader charge": 0.01}], "structure": {"elements, in order": "Al24Zr8Al39Zr8", "positions": [[2.0008, 0.0, 6.5], [8.0032, -6.0024, 6.5], [2.0008, 2.0008, 8.6445], [6.0024, -4.0016, 6.5], [4.0016, -2.0008, 6.5], [6.0024, -2.0008, 8.6445], [6.0024, 0.0, 6.5], [4.0016, 2.0008, 6.5], [6.0024, 2.0008, 8.6445], [6.0024, 4.0016, 6.5], [12.0048, -2.0008, 6.5], [6.0024, 6.0024, 8.6445], [10.004, -4.0016, 6.5], [8.0032, -2.0008, 6.5], [10.004, -2.0008, 8.6445], [10.004, 0.0, 6.5], [8.0032, 2.0008, 6.5], [10.004, 2.0008, 8.6445], [10.004, 4.0016, 6.5], [8.0032, 6.0024, 6.5], [2.0008, -2.0008, 8.6445], [14.0056, 0.0, 6.5], [12.0048, 2.0008, 6.5], [6.0024, -6.0024, 8.6445], [0.0, 0.0, 8.7611], [4.0016, -4.0016, 8.7611], [4.0016, 0.0, 8.7611], [4.0016, 4.0016, 8.7611], [8.0032, -4.0016, 8.7611], [8.0032, 0.0, 8.7611], [8.0032, 4.0016, 8.7611], [12.0048, 0.0, 8.7611], [7.9808, -6.0056, 10.8036], [1.9973, -0.0227, 10.8034], [2.0396, 2.0375, 12.6613], [1.3751, 1.4317, 15.081], [3.9925, -2.0003, 10.7999], [6.0037, -4.0106, 10.8003], [5.9786, -2.0245, 12.8859], [4.0156, -2.05, 14.9583], [5.954, -3.9885, 14.959], [4.0293, 1.9982, 10.772], [5.9965, -0.0057, 10.8003], [6.0025, 2.0, 12.9031], [4.0488, 2.0423, 14.9737], [5.9364, -0.039, 14.9784], [12.0117, -1.9919, 10.7851], [6.0107, 4.0089, 10.7849], [6.0105, 6.0097, 12.9163], [12.0173, -1.99, 14.9819], [6.0097, 4.0061, 14.9801], [7.9981, -2.0067, 10.801], [10.0012, -3.9744, 10.7724], [10.0028, -1.9978, 12.9022], [7.9567, -2.0598, 14.9788], [10.0465, -3.9321, 14.98], [8.0029, 1.9956, 10.7937], [9.999, 0.0005, 10.7938], [9.9997, 1.9967, 12.959], [7.9912, 1.9957, 14.9982], [9.9985, -0.0111, 14.9972], [8.008, 6.0107, 10.8098], [9.9996, 4.0085, 10.7925], [1.9999, -1.994, 12.9919], [8.0054, 6.0079, 14.9953], [9.9963, 4.0602, 15.0653], [12.0123, 1.9963, 10.7926], [14.0143, 0.0047, 10.81], [6.0103, -6.0024, 12.9898], [12.0638, 1.9933, 15.0653], [14.0188, 0.0072, 14.9969], [0.02, 0.0198, 12.8861], [3.98, -4.0233, 12.8101], [3.9802, 0.0145, 12.8554], [4.0177, 4.0194, 12.8008], [8.0202, -4.0232, 12.8589], [7.9883, -0.0132, 12.8662], [8.0059, 3.993, 12.8353], [11.9978, 0.0034, 12.8374]]}}}}, "for reference, copper's vacancy on (111), calculated alike": {"migration barrier, eV": {"r²SCAN": 0.74, "PBEsol": 0.75, "RPBE": 0.63}, "activation energy, with its formation, eV": {"r²SCAN": 1.61, "PBEsol": 1.68, "RPBE": 1.35}}, "doubts": ["Some of these results are doubtful; see the notes after them."], "notes_on_the_results": {"doubts": ["In r²SCAN the Al adatom on (001) forms for under 0.15 eV, so in equilibrium this face wouldn't stay as it was cut."]}, "run_times": ["r²SCAN relaxation of the crystal, and its stresses in each functional, in the DFT code (8 atoms): 140 s on 16 vCPUs (AMD EPYC).", "r²SCAN relaxation of the clean face in the DFT code (10 atoms): 14 s on 16 vCPUs (Intel Xeon).", "r²SCAN relaxation, 2 runs (79 to 80 atoms): 20 to 71 s each on 16 vCPUs (AMD EPYC 9755, Intel Xeon).", "r²SCAN single point, with a search for lower electronic states, in the DFT code, 3 runs (79 to 80 atoms): 164 to 488 s each on 16 vCPUs (AMD EPYC, Intel Xeon).", "PBEsol single point, with a search for lower electronic states, in the DFT code, 3 runs (79 to 80 atoms): 95 to 118 s each on 16 vCPUs (AMD EPYC, Intel Xeon).", "RPBE single point, with a search for lower electronic states, in the DFT code, 3 runs (79 to 80 atoms): 116 to 163 s each on 16 vCPUs (Intel Xeon).", "r²SCAN vibrations in the DFT code (80 atoms): 298 s on 16 vCPUs (Intel Xeon).", "search for forms and paths on a learned potential (79 atoms): 136 s on 16 vCPUs (AMD EPYC).", "r²SCAN single points on proposed structures in the DFT code (79 atoms): 116 s on 16 vCPUs (Intel Xeon).", "r²SCAN climbing-image elastic band in the DFT code (79 atoms): 247 s on 16 vCPUs (AMD EPYC).", "r²SCAN vibrations, for some of the atoms, in the DFT code, 5 runs (79 atoms): 555 to 2,806 s each on 16 vCPUs (AMD EPYC, Intel Xeon)."]}